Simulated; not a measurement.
{"formula": "YTa7O19", "space_group": "P-6c2", "property": "pair of antisites", "of": {"defect": "Ta and Y on each other's sites", "charge": 0}, "method": {"name": "r²SCAN supercell, relaxed in a fixed cell", "program": "dft", "known_error": "It wasn't checked against measurement; in our tests larger cells changed it by up to 0.52 eV, and may change it by more where the two atoms aren't neighbours or leave their sites."}, "notes": ["Two nearby atoms of unlike elements, from among Ta and Y, were exchanged in a supercell of 162 atoms that repeats every 10.8 Å, and all atoms were relaxed in the fixed cell.", "Only the neutral defect was calculated, though in a crystal with a gap a charged one may cost less.", "An element's sites are numbered in the order in which the structure lists them.", "The values leave out spin–orbit coupling.", "The remaining notes are on the crystal's structure and ground state.", "In a wide-gap oxide of Ti, V, Nb, Ta, Mo or W, the gap in r²SCAN is typically 0 to 15% below the measured edge of absorption, by our tests.", "With spin–orbit coupling a gap in r²SCAN is usually too narrow, so it needn't be nearer the real one than the gap without."], "caution": "The crystal's structure or ground state is in some doubt; see the notes after the results.", "values": {"energy_to_exchange_two_nearby_atoms_eV": 2.25}, "structure": {"cell": {"a": 6.211, "c": 19.904}, "sites": [["Y", "2a", 0, 0, 0], ["Ta", "2c", "1/3", "2/3", 0], ["Ta", "12l", 0.0268, 0.3334, 0.1557], ["O", "4g", 0, 0, 0.1312], ["O", "4h", "1/3", "2/3", 0.1663], ["O", "6k", 0.0447, 0.2899, 0.25], ["O", "12l", 0.0965, 0.378, 0.0559], ["O", "12l", 0.4205, 0.087, 0.6533]], "relaxed_in": "r²SCAN", "starting_structure": "a calculated one from the Materials Project"}, "ground_state": {"method": "r²SCAN", "program": "dft", "energy_above_hull_meV_per_atom": 0, "magnetic_order": "none"}, "notes_on_the_results": {"notes": ["The cheapest pair is Ta1–Y (3.59 Å), whose exchange takes 2.25 eV.", "The mean distance to the atoms that were nearest to each site goes from 1.99 to 2.33 Å with Y on Ta1's site (6 O, which end at 2.27 to 2.45 Å) and from 2.44 to 2.29 Å with Ta on Y's site (8 O, which end at 1.91 to 3.05 Å). Those atoms are each site's nearest before the swap, and needn't be so afterwards. The distances that shorten by 0.4 Å or more, to under 3.6 Å, are 2 O–Ta from 2.39 to 1.91 Å, 2 O–Y from 3.31 to 2.64 Å, 4 O–O from 3.66 to 2.92 Å and 4 O–O from 3.68 to 3.09 Å. In all, 4 O move by 0.6 to 0.7 Å.", "The crystal's gap in r²SCAN is 3.80 eV, and the swap leaves no level deep in it, and no free electrons or holes. Its empty levels lie down to about 0.1 eV under the conduction band.", "A learned potential (PET-OMat) gave DFT its first guess, and found no other low minimum by pushing the atoms around this pair, leaving aside any in which it goes back. A further pair was relaxed only with that potential, which puts Ta2–Y (3.68 Å) higher, though it can misrank them.", "The remaining notes are on the crystal's structure and ground state.", "The ground state's band edges weren't searched for again with spin–orbit coupling, so its gap with that may be too wide."]}, "run_times": {"this_property": ["Choice of a supercell: 2 s on 16 vCPUs (AMD EPYC).", "The learned potential PET-OMat, relaxations of a supercell with an antisite pair (162 atoms, 2 defect positions): 3.8 min on 16 vCPUs (AMD EPYC).", "r²SCAN relaxation in a fixed cell, 2 runs (162 atoms, 4 k-points): 70 s (8 steps) and 74 s (7 steps) on 16 vCPUs (Intel Xeon).", "r²SCAN single point, 4 runs: from 21 s (54 atoms, 54 k-points) to 1.9 min (162 atoms, 18 k-points) on 16 vCPUs (Intel Xeon), summing to 4.4 min.", "r²SCAN single point (54 atoms, 12 k-points): 16 s on 4 vCPUs (AMD EPYC).", "Together these used 2.8 vCPU-hours.", "Its runs, timed or not, include those on the perfect crystal."]}}